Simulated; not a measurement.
{"formula": "Tl2CaBr8", "space_group": "C2/m", "property": "spin–orbit splittings at the band edges", "method": {"name": "r²SCAN with spin–orbit coupling", "program": "dft", "known_error": "In our tests on 11 semiconductors with no atom heavier than tellurium, r²SCAN's split-off energies were typically 5% under the measured ones (in Carrier and Wei, arXiv:cond-mat/0403409), while its gaps are usually too narrow, and its spin splittings have had only one test against measurement (Sakano et al., arXiv:1205.3005)."}, "notes": ["The bands, and so the gap, were made self-consistent with spin–orbit coupling, with no atom moved.", "The crystal has an inversion, which with time reversal keeps every level twofold, so no band's spins are split.", "The remaining notes are on the crystal's structure and ground state.", "The gap of a halide in r²SCAN+rVV10 is typically 25 to 35% too narrow, by our tests.", "With spin–orbit coupling a gap in r²SCAN+rVV10 is usually too narrow, so it needn't be nearer the real one than the gap without."], "caution": "The crystal's structure or ground state is in some doubt; see the notes after the results.", "values": {"r²SCAN_gap_without_the_coupling_eV": 1.62, "r²SCAN_gap_with_the_coupling_eV": 1.51, "valence_top_at": "Γ", "conduction_bottom_at": "Γ", "valence_spin_splitting_meV": 0, "valence_spin_splitting_coefficient_α_eV_Å": 0, "conduction_spin_splitting_meV": 0, "conduction_spin_splitting_coefficient_α_eV_Å": 0}, "structure": {"cell": {"a": 14.201, "b": 7.987, "c": 6.711, "beta": 95.79}, "sites": [["Tl", "4i", 0.1881, 0, 0.6303], ["Ca", "2a", 0, 0, 0], ["Br", "4i", 0.1827, 0, 0.2371], ["Br", "4i", 0.3624, 0, 0.7518], ["Br", "8j", 0.0833, 0.2447, 0.7495]], "relaxed_in": "r²SCAN+rVV10", "starting_structure": "a calculated one from the Alexandria database"}, "ground_state": {"method": "r²SCAN+rVV10", "program": "dft", "energy_above_hull_meV_per_atom": 49, "magnetic_order": "none"}, "notes_on_the_results": {"notes": ["Without the coupling, neither edge is a threefold level that lies clear of the other bands, so no split-off energy is given.", "The remaining notes are on the crystal's structure and ground state.", "The crystal's relaxation moved far from the starting structure.", "Another structure of this formula, one from Alexandria in space group C2/c, lies 10 meV per atom below the crystal."]}, "run_times": {"this_property": ["r²SCAN single point, 2 runs (11 atoms): 10 s (30 k-points) and 29 s (120 k-points) on 4 vCPUs (Intel Xeon).", "r²SCAN single point with band energies (11 atoms, 30 k-points, bands at 65 k-points): 9 s on 16 vCPUs (Intel Xeon).", "r²SCAN single point with band energies (11 atoms, 30 k-points, bands at 28 k-points): 25 s on 4 vCPUs (Intel Xeon).", "r²SCAN+SOC single point with band energies (11 atoms, 30 k-points, with a search for the band edges over many further k-points): 26 s on 16 vCPUs (Intel Xeon).", "Together these used 14 vCPU-minutes."]}}